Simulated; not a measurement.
{"formula": "YZnAsO", "space_group": "P4/nmm", "property": "point defect", "of": {"defect": "Zn vacancy"}, "method": {"name": "HSE06 supercell at one k-point, with the atoms held where r²SCAN left them after a search in PBEsol, and corrected for its size", "program": "VASP 6.6.1, with our DFT code for the band gap and the permittivities, and pydefect 0.10.1 for the correction", "known_error": "This sort of defect wasn't checked systematically, but donors' levels deeper than 0.1 eV were 0.3 eV from measured ones on average, and anion vacancies' 0.5 eV."}, "notes": ["Charges from +2 to −2 were calculated, in a supercell of 64 atoms whose images lie 11.1 Å apart. There, at one mean-value k-point, away from Γ, VASP relaxed 20 defect structures with PBEsol, and then, with r²SCAN, the best at each charge that the defect held. A relaxation stops, often at its first step in the second functional, once it is predicted to gain under 4 meV more in the first or 8 meV in the second, and that gain is counted. One that runs out of steps may have up to 50 meV left. The size correction (after Kumagai and Oba) uses a static permittivity of 18 to 29 by axis.", "At a charge of 0 or above, the vacancy's holes can bond the anions around it in many ways. So further starting structures brought those anions together, or moved one towards the empty site. The most promising new structures, if any, were also relaxed in r²SCAN, and count where it finds them clearly lower. A still lower one isn't ruled out.", "The remaining notes are on the crystal's structure and ground state.", "The gap in r²SCAN is typically 20 to 30% too narrow, by our tests."], "values": {"host_band_gap_eV": 1.79, "stable_charges": [0, -2], "further_charges_may_be_stable": true, "transition_levels": [{"charges": "0/-2", "above_valence_band_eV": 0.11, "below_conduction_band_eV": 1.69}]}, "structure": {"origin_choice": 2, "cell": {"a": 3.938, "c": 8.88}, "sites": [["Y", "2c", 0.25, 0.25, 0.3783], ["Zn", "2a", 0.75, 0.25, 0], ["As", "2c", 0.25, 0.25, 0.8197], ["O", "2b", 0.75, 0.25, 0.5]], "relaxed_in": "r²SCAN", "starting_structure": "a calculated one from the Materials Project"}, "ground_state": {"method": "r²SCAN", "program": "our DFT code", "energy_above_hull_meV_per_atom": 0, "magnetic_order": "none"}, "notes_on_the_results": {"notes": ["VASP then ran HSE06 on three of the defect's structures and on the perfect cell, with the atoms held. Those are the states that were stable in r²SCAN or might become so, and the hybrid hasn't tested any other charge. The valence-band top is the perfect cell's highest level, moved by r²SCAN's step from its k-point to the true top, and the gap of 1.8 eV is HSE06's by our DFT code.", "As the Fermi level rises through the gap, the defect's charge goes from 0 to −2. (0/−2) lies 0.11 eV above the valence-band top and 1.69 eV below the conduction-band bottom. It takes more than one electron at once, but there the charge −1 lies 0.08 eV higher by a hydrogen-like estimate, so near that a negative U isn't shown. No positive state was found to be stable in the gap (though the crossing (+2/0) lies only 0.21 eV inside the valence band).", "Counting from the valence-band top, the study from r²SCAN's energies, in the same gap, has (0/−2) at 0.03 eV.", "At a charge of −2, its 4 nearest As (at first 2.54 Å away) move about 0.05 Å outwards, and its 4 nearest Zn (at first 2.78 Å away) move about 0.2 Å inwards. At a charge of 0, its 4 nearest As (at first 2.54 Å away) move by up to 0.2 Å outwards and 0.9 Å inwards, and its 4 nearest Zn (at first 2.78 Å away) move by up to 0.5 Å outwards and 0.3 Å inwards, and two As have formed a bond of 2.60 Å."]}, "run_times": {"this_property": ["Our DFT code, r²SCAN single point (8 atoms, 64 k-points): 6 s on 4 vCPUs (AMD EPYC).", "Our DFT code, HSE06 single point with band energies (8 atoms, 64 k-points, bands at 1 k-point): 26 s on 16 vCPUs (AMD EPYC).", "Our DFT code, r²SCAN single point with band energies (8 atoms, 128 k-points, bands at 4 k-points): 5 s on 4 vCPUs (AMD EPYC).", "Our DFT code, r²SCAN DFPT Γ-point phonons, permittivity and Born charges with their ground state (8 atoms, 100 k-points, 500-point k-mesh for the density and further k-points of its own for the field's response): 59 s on 16 vCPUs (AMD EPYC).", "pydefect, finite-size charge corrections, 18 runs: 2 to 4 s each on 4 vCPUs, summing to 45 s.", "Its runs, timed or not, include those on the perfect crystal, and the semilocal search for the defect's structures."]}}